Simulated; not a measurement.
{"material": "perovskite CaTiO₃ with 2 Zr for Ti in 8 formula units, with its cations in a quasi-random order, stress-free", "wanted": "its permittivity, soft modes and gap, as a capacitor's dielectric", "series": ["perovskite ATiO₃ with 2 Zr for Ti in 8 formula units, with its cations in a quasi-random order, stress-free: A changes", "perovskite CaTiO₃ with n times 1 Zr for Ti, with its cations in a quasi-random order, stress-free: the share changes", "perovskite CaTiO₃ with 2 M for Ti in 8 formula units, with its cations in a quasi-random order, stress-free: M changes"], "method": "Plane-wave PAW DFT in VASP 6.6.1 (a patched build, r10), at 0 K and without spin, in a neutral periodic cell, Ca₈Ti₆Zr₂O₂₄. It has a cutoff of 600 eV, mostly the GW potentials, a correction for Pulay stress, and 8 k-points, moved a quarter of a step off Γ. Its cations' order is the one in that cell whose pair correlations are nearest to a random alloy's. The learned potential PET-MAD searched for distortions from 34 shaken starts, and PBEsol relaxed its lowest 3 minima and went on from the lowest. As the cell repeats, its added Zr atoms form endless rows of sites under 4 Å apart. Each functional relaxed the atoms and the lattice itself, and went on downhill wherever a vibration at Γ was unstable, alone or with a strain, whose stiffness was taken from the learned potential. So only distortions with this cell's period were tried. PBEsol then relaxed the cell again from forms in which some or all of its oppositely polarised chains of octahedra were made parallel, and from the forms into which a field of 1 MV/cm, in any functional, had switched it while storing under a quarter of its work. None ended in another form of this phase that was clearly lower. Force constants are by central differences: along all 117 directions in PBEsol, and along the soft and polar ones (20 in r²SCAN+rVV10 and 21 in the LDA) in the others, with PBEsol's between the rest. Optical permittivities and Born charges are by perturbation theory, which VASP doesn't have for meta-GGAs. So each permittivity that is labelled r²SCAN+rVV10 has that functional's structure and forces, but PBEsol's optical part and Born charges on that structure. For fields of 1 MV/cm, the atoms are relaxed at fixed strain under the field's forces on their zero-field Born charges, with the symmetry that the field leaves. Gaps are on a finer mesh through Γ. A hybrid's is for the r²SCAN+rVV10 structure, as PBEsol's gap there plus the hybrid's change from it on a coarse mesh. The dielectric-dependent hybrid is PBE0 with its share of exact exchange set to 1 over PBEsol's mean optical permittivity there.", "definitions": "Permittivities are relative and at fixed strain, for one domain with classical ions at 0 K, and have no part from moving walls, hopping defects or carriers. a, b and c are the conventional axes of the ideal perovskite structure, as this cell deforms them. Where it shears them, values along a, b and c are along the three perpendicular directions that lie nearest to them. A mean is a third of the trace. A numerical range is for every force constant being 0.1 eV/Å² stiffer or softer, and a permittivity is given as over a value where a direction that carries a dipole is too flat to resolve. The permittivity between two fields is the change in electric displacement over the change in field, each applied to the relaxed cell. An axis's soft mode is the lowest transverse vibration that gives at least a tenth of the ions' permittivity along it, or else the one that gives most. Where several give about a tenth, a slight change in the forces can change which that is. A negative frequency is an imaginary one. A polar distortion is one that allows a polarisation which the ions on their ideal sites wouldn't, and may be only a dopant's off-centring. Shifts are from the nearest ideal sites, less the anions' mean shift. Their polarisation has no part from the electrons, and includes that of the atoms that move around a dopant or vacancy, which isn't ferroelectricity. Space groups hold within 0.012 Å, and coordinations are Hoppe's effective ones. A cell's framework is the bonds of the cations on Ti's sites, up to 1.3 times each one's mean length. The cell counts as its phase while it keeps most of the ideal framework's bonds, gains few others, and keeps roughly its shape, so it may be tilted, distorted, or rebuilt around a dopant.", "known_errors": ["Against measurements, where the first method is judged by marks that were set beforehand. In these checks alone, a cell with any polar distortion counts as having a 1/ε of 0, since none of the measured crystals is ferroelectric.", "1/ε of titanates and KTaO₃ at room temperature, in r²SCAN+rVV10, PBEsol and the LDA: 5 values are off by a mean 46%, 61% and 32%, or with signs −43%, −61% and −12% (mark 20%). That misses. Scored again afterwards, with each polar cell's own permittivity: 5 values are off by a mean 36%, 42% and 32%, or with signs −33%, −41% and −12%.", "1/ε of rutile, titanates and BaZrO₃ under 50 K, in r²SCAN+rVV10, PBEsol and the LDA: 6 values are off by a mean 32%, 49% and 31%, or with signs −27%, −49% and −2.7% (mark 20%). That misses.", "1/ε between undoped oxides or their axes, in r²SCAN+rVV10, PBEsol and the LDA: 20 changes are off by 23%, 24% and 26% of their mean size (mark 50%); the sign is right in 20, 20 and 20 of 20 (mark 80%). That passes. Scored again afterwards, with each polar cell's own permittivity: 20 changes are off by 24%, 26% and 26% of their mean size; the sign is right in 20, 19 and 20 of 20.", "1/ε with doping or alloying, in rutile, perovskites and MgO, where Al in rutile has only a sign, in r²SCAN+rVV10, PBEsol and the LDA: 7 changes are off by 132%, 122% and 136% of their mean size (mark 50%); the sign is right in 8, 5 and 7 of 10 (mark 80%). That misses. Scored again afterwards, with each polar cell's own permittivity: 7 changes are off by 62%, 72% and 63% of their mean size; the sign is right in 8, 6 and 7 of 10.", "Whether a crystal, alloy or strained film is ferroelectric when cold, in r²SCAN+rVV10, PBEsol and the LDA: it's right in 17, 15 and 17 of 19 (mark 80%). That passes.", "SrTiO₃'s permittivity between ±1 MV/cm at room temperature, from a fit that is probably extrapolated, and which of two directions in rutile a field lowers more, in r²SCAN+rVV10, PBEsol and the LDA: 1 value is off by 39%, 54% and 17%, or with signs 39%, 54% and 17% (mark 30%); the sign is right in 1, 1 and 1 of 1 (mark 100%). That misses.", "Undoped oxides' soft modes at room temperature, in r²SCAN+rVV10, PBEsol and the LDA: 11 values are off by a mean 17%, 27% and 15%, or with signs −14%, −27% and −9% (mark 15%). That misses.", "Undoped oxides' lattice constants at room temperature, in r²SCAN+rVV10, PBEsol and the LDA: 12 values are off by a mean 0.2%, 0.3% and 1.2%, or with signs −0.2%, −0.3% and −1.2% (mark 0.5%). That passes.", "Undoped oxides' optical permittivity, which for the first method is PBEsol's on its structure, in r²SCAN+rVV10, PBEsol and the LDA: 7 values are off by a mean 15%, 16% and 15%, or with signs 15%, 16% and 15% (mark 10%). That misses.", "Undoped oxides' gaps, mostly optical ones, in HSE06, the dielectric-dependent hybrid, r²SCAN+rVV10, PBEsol and the LDA: 18 values are off by a mean 8%, 6%, 29%, 42% and 40%, or with signs −2.6%, 3.0%, −29%, −42% and −40% (mark 10%); 11 changes are off by 38%, 20%, 38%, 48% and 43% of their mean size (mark 50%); the sign is right in 10, 11, 10, 9 and 10 of 11 (mark 80%). That passes.", "Undoped CaTiO₃'s permittivity in r²SCAN+rVV10 is about 290 to 590 along its axes, against a measured 170 at room temperature (quoted by Železný and others).", "A ferroelectric cell's permittivity is that of one frozen domain. So a dopant or strain that makes it more polar can lower it here, and yet raise it at room temperature, by bringing the Curie point nearer. No such permittivity has a check against measurements.", "A finer k-mesh moved a soft mode's force constant by up to 0.1 eV/Å² in rutile, anatase and SrTiO₃, which is about 3% of a permittivity of 100, and 30% of one of 1,000. Equivalent axes can differ by as much. Four cases were repeated whole on finer meshes, which moved their gaps by under 1%.", "In the first 63 repeats in Quantum ESPRESSO, with other potentials, PBEsol's 1/ε differed by a median 3%. Soft crystals differed more: KTaO₃'s permittivity was about 330 here and 2,500 there, and BaO's 109 and 75.", "A doped cell is one arrangement, and not an average over them. So the arrangement, and the cell's shape, can decide the sign of a change, and of a trend with the share.", "The learned potential slightly favours polar forms. Of the first 135 cells that were searched again from another seed, two ended lower, by 1 and 4 meV per formula unit. "], "doubts": ["Some of these results are doubtful; see the notes after them."], "optical_permittivity_along_a_b_c": {"LDA": [5.76, 5.81, 5.65]}, "its_share_of_the_ions'_permittivity": {"LDA": [0.45, 0.8, 0.29]}, "gap_eV": {"LDA": 2.47, "HSE06": 4.14, "dielectric-dependent hybrid": 4.2}, "dielectric-dependent_hybrid's_share_of_exact_exchange": 0.177, "space_group": {"r²SCAN+rVV10": "P2_1, barely polar", "PBEsol": "P1, with a polar distortion", "LDA": "P2_1, barely polar"}, "a_b_c_A": {"LDA": [3.822, 3.814, 3.817]}, "angles_deg": {"LDA": [90.0, 90.0, 91.5]}, "volume_per_formula_unit_A3": {"LDA": 55.62}, "polarisation_of_the_ions'_shifts_by_formal_charges_uC_per_cm2": {"LDA": 0.5}, "changes": {"from": "perovskite CaTiO₃, stress-free", "the permittivity between fields of ±1 MV/cm along the most polarisable axis": {"LDA": -39.0, "methods_agree_on_the_sign": "yes"}, "the gap, in eV": {"LDA": 0.05, "HSE06": 0.17, "dielectric-dependent hybrid": 0.34, "methods_agree_on_the_sign": "yes"}}, "notes_on_the_results": {"doubts": ["In r²SCAN+rVV10 and PBEsol a vibration that carries a dipole is so soft that the static permittivity along b (the most polarisable axis in PBEsol) is uncertain by more than 20%.", "The functionals end in different space groups, which adds to their differences.", "In PBEsol a field of 1 MV/cm seems to switch the cell to another polarisation or form, so the permittivity between the fields includes that jump, and may not be reversible.", "In PBEsol the cell is polar, so its permittivity may be a frozen ferroelectric's, and far from that at room temperature."]}, "run_times": ["a search with the learned potential PET-MAD, 3 runs (20 to 40 atoms): 64 to 253 s each on 16 vCPUs (AMD EPYC).", "PBEsol relaxation in VASP, 15 runs (40 atoms): 216 to 1,345 s each on 32 vCPUs (AMD EPYC, Intel Xeon).", "PBEsol forces on displaced atoms in VASP, 13 runs (40 atoms): 1,102 to 2,909 s each on 32 vCPUs (AMD EPYC, Intel Xeon).", "r²SCAN+rVV10 relaxation in VASP (40 atoms): 2,311 s on 32 vCPUs (AMD EPYC).", "PBEsol permittivity and Born charges by perturbation theory in VASP, 2 runs (40 atoms): 1,426 to 1,521 s each on 32 vCPUs (AMD EPYC).", "r²SCAN+rVV10 forces on displaced atoms in VASP, 6 runs (40 atoms): 763 to 1,416 s each on 32 vCPUs (AMD EPYC, Intel Xeon).", "r²SCAN+rVV10 relaxation under constant forces in VASP, 3 runs (40 atoms): 507 to 1,846 s each on 32 vCPUs (AMD EPYC, Intel Xeon).", "PBEsol relaxation under constant forces in VASP, 2 runs (40 atoms): 545 to 837 s each on 32 vCPUs (AMD EPYC, Intel Xeon).", "LDA relaxation in VASP (40 atoms): 890 s on 32 vCPUs (AMD EPYC).", "LDA forces on displaced atoms in VASP, 3 runs (40 atoms): 440 to 1,073 s each on 32 vCPUs (AMD EPYC).", "LDA permittivity and Born charges by perturbation theory in VASP (40 atoms): 1,666 s on 32 vCPUs (Intel Xeon).", "LDA relaxation under constant forces in VASP (40 atoms): 541 s on 32 vCPUs (AMD EPYC).", "r²SCAN+rVV10 levels on a fine mesh in VASP (40 atoms): 794 s on 32 vCPUs (AMD EPYC).", "PBEsol levels on a fine mesh in VASP, 2 runs (40 atoms): 371 to 588 s each on 32 vCPUs (AMD EPYC, Intel Xeon).", "LDA levels on a fine mesh in VASP (40 atoms): 372 s on 32 vCPUs (Intel Xeon).", "HSE06 single point in VASP, 3 runs (20 to 40 atoms): 455 to 797 s each on 32 vCPUs (AMD EPYC, Intel Xeon).", "dielectric-dependent hybrid single point in VASP (40 atoms): 655 s on 32 vCPUs (AMD EPYC).", "PBEsol relaxation in VASP, 4 runs (20 atoms): 86 to 145 s each on 16 vCPUs (AMD EPYC, Intel Xeon).", "PBEsol forces on displaced atoms in VASP, 4 runs (20 atoms): 560 to 636 s each on 16 vCPUs (AMD EPYC).", "r²SCAN+rVV10 relaxation in VASP, 2 runs (20 atoms): 630 to 686 s each on 16 vCPUs (AMD EPYC).", "PBEsol permittivity and Born charges by perturbation theory in VASP, 2 runs (20 atoms): 764 to 872 s each on 16 vCPUs (AMD EPYC).", "r²SCAN+rVV10 forces on displaced atoms in VASP, 5 runs (20 atoms): 498 to 1,066 s each on 16 vCPUs (AMD EPYC, Intel Xeon).", "LDA relaxation in VASP, 2 runs (20 atoms): 141 to 154 s each on 16 vCPUs (AMD EPYC).", "LDA forces on displaced atoms in VASP, 3 runs (20 atoms): 151 to 623 s each on 16 vCPUs (AMD EPYC).", "PBEsol levels on a fine mesh in VASP, 2 runs (20 atoms): 107 to 126 s each on 16 vCPUs (AMD EPYC, Intel Xeon)."]}